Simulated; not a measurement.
{"formula": "BaTb2NiO5", "space_group": "Immm", "property": "effective masses", "method": {"name": "r²SCAN+U without spin–orbit coupling or phonons, as the bare bands' conductivity masses, averaged over each edge's carriers at 300 K", "program": "Our DFT code and BoltzTraP2 26.3.1", "known_error": "We have no test on magnets, whose masses depend strongly on the functional and the U."}, "notes": ["A carrier's mass is the harmonic mean over directions.", "The distance to the next band is the least at one k-point, among the states within 0.1 eV of the edge.", "The masses are averaged over magnetic domains.", "Real 4f levels, which are left out, can lie within the gap, and then take the place of a band edge.", "The moments are held in their order, which a real crystal may have lost at 300 K. Another order, even of nearly the same energy, can halve or double a heavy mass.", "These masses can depend strongly on the U, and with the same U two codes differed by a quarter in one of our tests. Real carriers in such a crystal may hop as small polarons, which are left out.", "The remaining notes are on the crystal's structure and ground state.", "Tb is calculated as trivalent, with its 4f electrons held in the core, so their moment and levels are left out. Its PAW file is pslibrary's, regenerated with an added f projector that was set by agreement with VASP.", "Tb's filled 4f level can really lie above the anions' bands, and narrow the gap greatly.", "In our tests on oxides of divalent Mn or Ni, the gap in r²SCAN with a U was mostly too narrow, by up to 1.8 eV.", "r²SCAN+U can choose the wrong magnetic order, or give one to a crystal that really has none."], "structure": {"cell": {"a": 3.775, "b": 5.781, "c": 11.396}, "sites": [["Ba", "2a", 0, 0, 0], ["Tb", "4j", 0.5, 0, 0.2971], ["Ni", "2c", 0.5, 0.5, 0], ["O", "2d", 0.5, 0, 0.5], ["O", "8l", 0, 0.2401, 0.3512]], "relaxed_in": "r²SCAN+U (U = 2.4 eV on Ni)", "starting_structure": "a calculated one from the Materials Project"}, "values": {"electron_mass_mₑ": 0.79, "electron_masses_by_direction_mₑ": {"along c": 0.56, "along b": 0.95, "along a": 1.0}, "electron_density_of_states_mass_mₑ": 0.79, "effective_density_of_conduction_states_at_300_K_per_cm3": 1.8e+19, "distance_to_the_next_conduction_band_of_its_spin_eV": 0.72, "hole_mass_mₑ": 1.6, "hole_masses_by_direction_mₑ": {"along a": 0.72, "along c": 3.2, "along b": 8.1}, "hole_density_of_states_mass_mₑ": 2.6, "effective_density_of_valence_states_at_300_K_per_cm3": 1e+20, "distance_to_the_next_valence_band_of_its_spin_eV": 0.33}, "ground_state": {"method": "r²SCAN+U", "program": "our DFT code", "energy_above_hull_meV_per_atom": 3, "magnetic_order_without_4f_moments": "antiferromagnetic"}, "notes_on_the_results": {"notes": ["The magnetic cell is twice as large as the crystal's primitive cell. That folds the bands, so the next band can be the same one, brought from another wavevector."]}, "run_times": {"this_property": ["Our DFT code, r²SCAN+U single point with band energies, 5 runs (18 atoms, 180 k-points, spin-polarised): from 25 s (bands at 72 k-points) to 69 s (bands at 320 k-points) on 16 vCPUs (AMD EPYC), summing to 4.0 min.", "BoltzTraP2, band interpolation and Boltzmann transport (18 atoms, 8 bands, 576 irreducible k-points): 8 s on 4 vCPUs (AMD EPYC).", "Together these used 64 vCPU-minutes."]}}